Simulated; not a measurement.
{"formula": "Sr2Au5Sn3", "space_group": "Ibam", "property": "Mössbauer parameters", "of": {"nucleus": "197Au"}, "method": {"name": "r²SCAN", "program": "dft", "known_error": "Those of linear gold(I) were 11 to 38% too small, and those of square-planar gold(III) up to 1.9 mm/s off, most of all where the measured one is near zero."}, "notes": ["Spin–orbit coupling is left out, which can move the gradients at and beside Au and Sn. In our tests it moved some heavy elements' by next to nothing, and Bi's in Bi₂Se₃ by over half.", "Where the asymmetry is near 1, the signs and Vzz's axis say little.", "The line was fitted to shifts from −1.47 to +2.45 mm/s, so one outside that range may be further off."], "caution": "Some of these results are doubtful; see the notes after them.", "values": {"sites": {"Au1": {"isomer_shift_mm_per_s": null, "quadrupole_splitting_mm_per_s": -0.44, "Vzz_1e21_V_per_m2": -4.1, "asymmetry": 0.16, "Vzz_axis": "along a"}, "Au2": {"isomer_shift_mm_per_s": null, "quadrupole_splitting_mm_per_s": 0.5, "Vzz_1e21_V_per_m2": 4.68, "asymmetry": 0.03, "Vzz_axis": "at 88° to its shortest bond (to Sn)"}, "Au3": {"isomer_shift_mm_per_s": null, "quadrupole_splitting_mm_per_s": 1.39, "Vzz_1e21_V_per_m2": 11.4, "asymmetry": 1.0}}}, "structure": {"cell": {"a": 11.32, "b": 12.956, "c": 6.682}, "sites": [["Sr", "8j", 0.2331, 0.1279, 0], ["Au", "4a", 0, 0, 0.25], ["Au", "8g", 0, 0.2698, 0.25], ["Au", "8j", 0.1514, 0.3893, 0], ["Sn", "4b", 0.5, 0, 0.25], ["Sn", "8j", 0.1158, 0.8645, 0]], "relaxed_in": "r²SCAN", "starting_structure": "a calculated one from the Alexandria database"}, "ground_state": {"method": "r²SCAN", "program": "dft", "energy_above_hull_meV_per_atom": 8, "magnetic_order": "none"}, "notes_on_the_results": {"notes": ["The parameters are for atoms at rest. Velocities are for the γ ray of 77.3 keV. The splitting has the sign of eQVzz, for the ground level's tabulated quadrupole moment Q of +547 mb (Stone, IAEA, INDC(NDS)-0833, 2021). A site's number counts its element's sites in the structure's order.", "At Au1 the isomer shift comes out as +3.20 mm/s.", "At Au1, a coarser mesh of k-points changes the quadrupole splitting by 0.04 mm/s.", "At Au2 the isomer shift comes out as +2.28 mm/s.", "At Au3 the isomer shift comes out as +3.60 mm/s.", "At Au3 the asymmetry is so near 1 that the quadrupole splitting and Vzz have no sign.", "By Löwdin's projections in the DFT code, Au1's d orbitals hold 9.66 electrons, and dxy + dx²−y² − (dxz + dyz)/2 − dz² is 0.00, with z along the axis of Vzz; Au2's d orbitals hold 9.71 electrons, and dxy + dx²−y² − (dxz + dyz)/2 − dz² is −0.04, with z along the axis of Vzz; Au3's d orbitals hold 9.67 electrons, and dxy + dx²−y² − (dxz + dyz)/2 − dz² is +0.05, with z along the axis of Vzz. These counts move charge from anions to cations, so they compare only between sites with like neighbours, and to about 0.03 electron. A positive imbalance makes Vzz more positive, but uneven p orbitals, which aren't counted, often outweigh it.", "The isomer shift is against a source in Pt, from the density at the nucleus by a straight line that is fitted to the measured shifts of 12 sites. It misses those by nearly a fifth of their range, so the shift isn't given as a value."]}, "run_times": {"this_property": ["r²SCAN single point with electric field gradients (20 atoms, 500 k-points): 56 s on 16 vCPUs (Intel Xeon).", "r²SCAN single point with electric field gradients on a coarser k-mesh as a check (20 atoms, 256 k-points): 3.9 min on 4 vCPUs (Intel Xeon).", "r²SCAN single point (20 atoms, 256 k-points): 31 s on 16 vCPUs (AMD EPYC).", "Together these used 39 vCPU-minutes."]}}